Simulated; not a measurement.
{"formula": "MnFe2(PO4)3", "space_group": "C2/c", "property": "Bader charges", "method": {"name": "r²SCAN+U (U = 1.7 eV on Mn and 2.5 eV on Fe), with Bader's analysis of the density", "program": "our DFT code", "known_error": "In our tests on over 100 crystals, our DFT code's and VASP's mean charges of an element differed by 0.01 e in the median, and by about 0.3 e at most, in perchlorates, where our DFT code's match a calculation with all the electrons."}, "notes": ["Sites are numbered by element in the order of the structure's list, and are given only where an element's atoms differ by 0.05 e or more.", "A Bader charge is not an oxidation state: in a salt it's usually smaller, and in an alloy it also counts how the atoms share the space.", "Our own script averages the atoms' charges, and gives any maximum of the density on a bond between two like atoms of a non-metal or metalloid to those atoms.", "The remaining notes are on the crystal's structure and ground state.", "In our tests on oxides, the gap in r²SCAN with a U missed measured ones by 0.5 eV on average, and was about as often too wide as too narrow.", "r²SCAN+U can choose the wrong magnetic order, or give one to a crystal that really has none.", "With a U, an order of the d orbitals can distort a crystal far more than it really does."], "caution": "The crystal's structure or ground state is in some doubt; see the notes after the results.", "structure": {"cell": {"a": 14.056, "b": 8.585, "c": 8.668, "beta": 124.9}, "sites": [["Mn", "4c", 0.25, 0.25, 0], ["Fe", "8f", 0.1108, 0.2483, 0.1615], ["P", "4e", 0, 0.5459, 0.25], ["P", "8f", 0.1525, 0.092, 0.5342], ["O", "8f", 0.0287, 0.1318, 0.4609], ["O", "8f", 0.0568, 0.4477, 0.1793], ["O", "8f", 0.0965, 0.3467, 0.9091], ["O", "8f", 0.1762, 0.0892, 0.0602], ["O", "8f", 0.1809, 0.1375, 0.3961], ["O", "8f", 0.2299, 0.1651, 0.7311]], "relaxed_in": "r²SCAN+U (U = 1.7 eV on Mn and 2.5 eV on Fe)", "starting_structure": "a calculated one from the Alexandria database"}, "values": {"mean_charges_e": {"Mn": 1.94, "Fe": 2.05, "P": 3.9, "O": -1.48}, "charges_of_unlike_sites_e": {"O1": -1.49, "O2": -1.49, "O3": -1.46, "O4": -1.43, "O5": -1.48, "O6": -1.5}, "mean_basin_volumes_Å3": {"Mn": 9.2, "Fe": 7.7, "P": 2.8, "O": 14.9}}, "ground_state": {"method": "r²SCAN+U", "program": "our DFT code", "energy_above_hull_meV_per_atom": 50, "magnetic_order": "ferrimagnetic", "kind_of_order_is_decided_in_this_method": false}, "notes_on_the_results": {"notes": ["The remaining notes are on the crystal's structure and ground state.", "The crystal's relaxation began in space group R-3c with 36 atoms in the primitive cell, and didn't keep that symmetry.", "The magnetic order is undecided, since the states that were compared may fill their orbitals differently.", "Against the structure on which the magnetic orders were first compared, the lowest one's relaxation strains the crystal by up to 4.6% and shifts atoms by up to 0.35 Å."]}, "run_times": {"this_property": ["Our DFT code, r²SCAN+U single point with Bader charges (72 atoms, 54 k-points, spin-polarised): 18 min on 16 vCPUs (Intel Xeon)."]}}